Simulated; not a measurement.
{"formula": "Pb2VO2(SeO3)2Cl", "space_group": "P2_1", "property": "the gap and the moments in a hybrid functional", "method": {"name": "a hybrid functional, starting from the crystal as relaxed in r²SCAN", "program": "dft", "settings": {"hybrid": "PBE0"}, "run_in": "PBE0", "as_run": ["The DFT code calculated the crystal as relaxed in r²SCAN, with no atom moved, in PBE0, which has 25% exact exchange at every range, with the rest of exchange and correlation from PBE."], "in_general": "Bands and any moments are made self-consistent in the hybrid from the ground state's magnetic order, with atoms held and without spin–orbit coupling. The less a crystal screens, the more exact exchange it needs. In our tests against 125 nonmagnetic solids' measured gaps, HSE06 was mostly nearer where PBE0 gave under 5 eV, which averaged 0.5 too wide. PBE0 was nearer above. Beyond 6.5 eV both fell short. The DFT code gives the levels and the moments, and our own scripts find the band edges among them.", "caveats": ["Spin–orbit coupling, which is left out, may narrow this gap. In our tests on 186 insulators with lead, pooled over methods from PBE and r²SCAN to hybrids and G₀W₀, it took 0.3 eV off the gap in the median, and up to 1.4."]}, "notes": ["The DFT code calculated the crystal as relaxed in r²SCAN, with no atom moved, in PBE0, which has 25% exact exchange at every range, with the rest of exchange and correlation from PBE."], "structure": {"cell": {"a": 8.404, "b": 5.297, "c": 10.774, "beta": 112.11}, "sites": [["Pb", "2a", 0.1771, 0, 0.1862], ["Pb", "2a", 0.2982, 0.4585, 0.5028], ["V", "2a", 0.3517, 0.4724, 0.94], ["Se", "2a", 0.1265, 0.963, 0.8052], ["Se", "2a", 0.4897, 0.4534, 0.2737], ["Cl", "2a", 0.1212, 0.9408, 0.4424], ["O", "2a", 0.0864, 0.4136, 0.2555], ["O", "2a", 0.1352, 0.2333, 0.8939], ["O", "2a", 0.1843, 0.7366, 0.934], ["O", "2a", 0.3268, 0.3848, 0.127], ["O", "2a", 0.3341, 0.5108, 0.7862], ["O", "2a", 0.4188, 0.709, 0.334], ["O", "2a", 0.4409, 0.2278, 0.3698], ["O", "2a", 0.4734, 0.1547, 0.969]], "relaxed_in": "r²SCAN", "starting_structure": "a measured one from the Crystallography Open Database"}, "values": {"band_gap_by_PBE0_in_eV": 3.22}, "notes_on_the_results": {"notes": ["Band gap (PBE0): 3.22 eV, indirect, from a point near k = (0, 0.36, 0.5) to Γ. The least direct gap is 3.36 eV, at the zone-boundary point k = (0, 0, 0.5). Spin–orbit coupling, which is left out, may narrow this gap. In our tests on 186 insulators with lead, pooled over methods from PBE and r²SCAN to hybrids and G₀W₀, it took 0.3 eV off the gap in the median, and up to 1.4. r²SCAN's own gap is 1.60 eV, and its least direct gap is 1.69 eV. Here k is in the reciprocal axes of the conventional cell."]}, "run_times": {"this_calculation": ["PBE0 single point with band energies (28 atoms, 30 k-points, bands at 7 k-points): 73 s on 16 vCPUs (AMD EPYC)."]}}